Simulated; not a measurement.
{"formula": "KAlW2O8", "space_group": "P-3m1", "property": "effective masses", "method": {"name": "r²SCAN without spin–orbit coupling or phonons, as the bare bands' conductivity masses, averaged over each edge's carriers at 300 K", "program": "The DFT code and BoltzTraP2 26.3.1"}, "notes": ["A carrier's mass is the harmonic mean over directions.", "The distance to the next band is the least at one k-point, among the states within 0.1 eV of the edge.", "Spin–orbit coupling on its heavy atoms can change the masses markedly.", "The remaining notes are on the crystal's structure and ground state.", "In a wide-gap oxide of Ti, V, Nb, Ta, Mo or W, the gap in r²SCAN is typically 0 to 15% below the measured edge of absorption, by our tests."], "caution": "Some of these results are doubtful; see the notes after them.", "values": {"electron_mass_mₑ": 6.0, "electron_masses_by_direction_mₑ": {"in the ab plane": 5.0, "along c": 10}, "electron_density_of_states_mass_mₑ": 16, "effective_density_of_conduction_states_at_300_K_per_cm3": 1.6e+21, "conduction_bottom_at": "Γ", "distance_to_the_next_conduction_band_eV": 0.0, "hole_mass_mₑ": 2.9, "hole_masses_by_direction_mₑ": {"in the ab plane": 2.3, "along c": 5.2}, "hole_density_of_states_mass_mₑ": 8.9, "effective_density_of_valence_states_at_300_K_per_cm3": 6.6e+20, "valence_top_at": "Γ", "distance_to_the_next_valence_band_eV": 0.03}, "structure": {"cell": {"a": 5.571, "c": 7}, "sites": [["K", "1a", 0, 0, 0], ["Al", "1b", 0, 0, 0.5], ["W", "2d", "1/3", "2/3", 0.2612], ["O", "2d", "1/3", "2/3", 1.0126], ["O", "6i", 0.1576, 0.8424, 0.341]], "relaxed_in": "r²SCAN", "starting_structure": "a calculated one from the Open Quantum Materials Database"}, "ground_state": {"method": "r²SCAN", "program": "dft", "energy_above_hull_meV_per_atom": 11, "magnetic_order": "none"}, "notes_on_the_results": {"notes": ["Two bands meet at the conduction bottom, to within 5 meV."], "on_the_method": {"known_error": "We have no test on bands as narrow as its electrons', whose masses depend strongly on the functional, and whose real carriers often hop as small polarons, while in our tests the holes' masses of nine semiconductors were 13% off HSE06's."}}, "run_times": {"this_property": ["r²SCAN single point with band energies, 3 runs (12 atoms, 4×4×4 k-mesh): from 8 s (bands at 1 k-point) to 12 s (bands at 38 k-points) on 4 vCPUs (Intel Xeon), summing to 30 s.", "r²SCAN single point with band energies, 4 runs (12 atoms, 4×4×4 k-mesh): from 6 s to 17 s (both of those: bands at 320 k-points) on 16 vCPUs, summing to 39 s.", "BoltzTraP2, band interpolation and Boltzmann transport (12 atoms, 9 bands, 514 irreducible k-points): 17 s on 4 vCPUs (Intel Xeon).", "Together these used 14 vCPU-minutes."]}}